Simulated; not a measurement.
{"step": "SiCl2N(C(CH3)(NCH(CH3)2))(CH(CH3)2)* → iPr-amd* + SiCl2*", "abbreviations": {"iPr-amd": "N,N'-diisopropylacetamidinate, C8H17N2"}, "face": "NiSi₂(111)", "about": "Part of a network of reactions for the thermal atomic layer deposition of NiSi2 on itself. The slab was cut from the crystal at rev-vdW-DF2's lattice (a = 5.437 Å), and is 10.9 Å thick, with its lowest 50% of atoms held and Si outermost. In rev-vdW-DF2 it had the lowest surface energy of 18 endings of 9 low-index faces that aren't polar, each in its smallest cell, at chemical potentials midway between those of the film's equilibria with its two neighbouring solids. In rev-vdW-DF2's tests of this slab with Cl, CO and an adatom, a finer k-mesh than the energies' moved an energy of adsorption by up to 0.02 eV (2.5%), a wider cell (where the site was the same) by 0.009 eV (1.1%), and more held layers by 0.01 eV (1.2%), where the percentages are of those energies' mean size.", "method": "Plane-wave PAW DFT in our DFT code. rev-vdW-DF2 made the structures and vibrations, from starts that learned potentials proposed, and r²SCAN+rVV10, optB88-vdW and RPBE are single points on those structures. optB88-vdW is close kin to rev-vdW-DF2, so their agreement shows little, and RPBE has no dispersion, so it binds large fragments too weakly. A star marks what is adsorbed. Each fragment is alone in its cell on a clean face, where a film that grows is crowded and rough. Energies are electronic, with no zero-point energy unless they say so. The slab is Ni48Si96, with its lowest 72 atoms held, in a cell of 1.54 nm² by 30 Å, with a dipole correction. Its k-mesh is 2×2 shifted for structures and 2×2 shifted for energies, which are extrapolated from a Gaussian smearing of 0.2 eV. Each energy had a search for lower electronic states. rev-vdW-DF2's also tested for a magnet, and the other methods have spin only where it found one. Wavenumbers are with the slab held still, so by the reduced mass the stretch of a bond to one of its atoms is too low, by up to about half where that atom is much the lighter. Reactants and products are each at their lowest found, and apart, from runs that aren't among those timed here. Atoms count as bonded within 1.22 times the sum of their covalent radii plus 0.1 Å, and hollows of different stacking aren't told apart.", "search": "The learned potential PET-MAD began 18 scans and 40 guesses with the bonds half made, and refined the lowest, which it also tried at 24 other places. Another learned potential climbed from 32 copies of the lowest tops. DFT tried 3 of the lowest paths, and a lower one may exist. Moves between sites and conformers are taken to be faster than the step. One calculator jumped between all these structures, which is the likely cause of any warning on its trajectory's energy.", "known_errors": ["Against 15 barriers of small molecules on Ru, Rh, Ir and NiAl, derived from measurements (three are those of functionals that match molecular beams, one of them RPBE), the mean absolute error was 0.41 eV (46% of the mean size) in rev-vdW-DF2, 0.50 (55%) in r²SCAN+rVV10, 0.35 (39%) in optB88-vdW and 0.16 (18%) in RPBE. On average rev-vdW-DF2 put the 7 from the gas 0.56 eV (77%) too low, the 5 splittings on the surface 0.29 eV (31%) too low and the 3 recombinations 0.28 eV (22%) too high. In rev-vdW-DF2, 29 differences between them of over 0.2 eV (0.87 on average) were 58% off, and 86% had the right sign. So rev-vdW-DF2 missed our pass mark (0.2 eV and 25%, with differences under 50% off and 85% right in sign). RPBE met it. Trends between faces are barely tested. No measured case had a halogen, a precursor or a large ligand, or was on Mo or a silicide.", "A random 162 steps were searched again on PET-MAD alone, about three times as hard and from another seed. In rev-vdW-DF2 its top was over 0.1 eV lower (about 14% of a typical barrier) in 24, and that much higher in 11. Only 10 of the lower ones were converged saddles that lead to the products, and those were at most 0.5 eV lower.", "As a test of the program alone, VASP made r²SCAN+rVV10 single points on the same structures for 1099 steps of smaller fragments without spin. Its barriers differed from our DFT code's by a mean 0.004 eV (0.6% of their mean size), and by at most 0.03."], "outcome": "The top is a saddle that was converged on DFT's forces, with a negative curvature along its mode. DFT relaxations from its two sides gave the structures before and after it. Those could stop at 0.05 eV/Å, so either may be a shelf and no true minimum.", "top_above_the_reactants_eV": {"rev-vdW-DF2": 0.88, "r²SCAN+rVV10": 1.0, "optB88-vdW": 0.91, "RPBE": 0.95, "range": "0.12 eV, 13% of their mean size (0.12 eV without RPBE)"}, "reaction_energy_eV": {"rev-vdW-DF2": -0.1, "r²SCAN+rVV10": -0.03, "optB88-vdW": -0.06, "RPBE": -0.33, "range": "0.30 eV, 231% of their mean size (0.07 eV without RPBE)", "signs": "too near zero to tell"}, "rates": {"about": "By transition-state theory, at kT/h over the highest in free energy of the top and the two sides, with no tunnelling, diffusion or count of equivalent paths. Where two fragments meet, a constant is per site, and is to be multiplied by both coverages. The adsorbate's atoms vibrate harmonically on a rigid slab, with imaginary modes and those under 50 cm⁻¹ raised to that, which understates the entropy of what is loosely bound.", "°C": [200, 300, 400], "forward": {"rev-vdW-DF2_zero_point_change_to_the_top_eV": -0.05, "rev-vdW-DF2_prefactor_over_the_top_at_300_°C_per_s": "4.7e+12", "log10_rate_constant_per_s": {"rev-vdW-DF2": [3.8, 5.4, 6.5], "r²SCAN+rVV10": [2.5, 4.3, 5.6], "optB88-vdW": [3.5, 5.1, 6.3], "RPBE": [3.1, 4.8, 6.0], "range": [1.3, 1.1, 0.9], "range_without_RPBE": [1.3, 1.1, 0.9]}}, "backward": {"rev-vdW-DF2_zero_point_change_to_the_top_eV": -0.04, "rev-vdW-DF2_prefactor_over_the_top_at_300_°C_per_s": "1.6e+12", "log10_rate_constant_per_s": {"rev-vdW-DF2": [2.1, 3.9, 5.2], "r²SCAN+rVV10": [1.6, 3.5, 4.8], "optB88-vdW": [2.2, 4.0, 5.2], "RPBE": [-1.1, 1.3, 2.9], "range": [3.3, 2.7, 2.3], "range_without_RPBE": [0.6, 0.5, 0.4]}}}, "in_rev-vdW-DF2": {"apart": {"SiCl2N(C(CH3)(NCH(CH3)2))(CH(CH3)2)*": "N to 1 Si; Si to 1 Si", "iPr-amd*": "N to 1 Si (×2)", "SiCl2*": "Si to 2 Si"}, "along_the_path": {"before": {"eV_against_the_top_on_the_structures_mesh": -0.67, "parting_N17–Si28_Å": 1.87, "bonded": "N to 1 Si; Si to 1 Si"}, "top": {"eV_against_the_top_on_the_structures_mesh": 0.0, "parting_N17–Si28_Å": 2.66, "bonded": "N to 1 Si; Si to 1 Ni and 1 Si"}, "after": {"eV_against_the_top_on_the_structures_mesh": -0.32, "parting_N17–Si28_Å": 3.71, "bonded": "N to 1 Si; Si to 2 Si"}}, "at_the_top": {"bonds_to_the_slab_Å": {"N6–Si(s)": [1.75], "Si28–Si(s)": [2.37], "Si28–Ni(s)": [2.39]}, "own_bonds_Å": {"C1–C5": 1.51, "C5–N6": 1.43, "N6–C7": 1.5, "C7–C9": 1.52, "C7–C13": 1.53, "C5–N17": 1.29, "N17–C18": 1.48, "C18–C20": 1.53, "C18–C24": 1.53, "Si28–Cl29": 2.12, "Si28–Cl30": 2.1}, "bader_charge_e": -0.73, "bader_charges_e": {"C1": 0.01, "C5": 1.0, "N6": -1.41, "C7": 0.33, "C9": 0.02, "C13": 0.02, "N17": -1.11, "C18": 0.33, "C20": 0.02, "C24": 0.03, "Si28": 1.44, "Cl29": -0.73, "Cl30": -0.72}, "work_function_eV": {"clean": 4.74, "with_it": 4.21}, "d_band_centre_of_the_bonded_atoms_when_clean_eV": -2.66, "largest_move_of_a_slab_atom_Å": 0.15, "wavenumbers_cm-1": "83i 42 53 64 68 79 82 102 105 116 128 133 137 153 163 168 186 220 229 236 247 263 285 319 326 355 394 418 439 445 491 518 528 580 696 753 824 861 892 902 917 922 933 952 988 1012 1098 1106 1109 1116 1147 1151 1174 1270 1311 1336 1344 1348 1351 1363 1366 1368 1406 1414 1427 1428 1428 1437 1445 1453 1453 1459 1583 2869 2938 2944 2944 2949 2950 2952 3000 3006 3008 3010 3011 3016 3017 3026 3037 3060", "structure_Å": "C1 0.00 0.00 2.99; H2 0.74 -0.80 3.13; H3 0.35 0.68 2.21; H4 -0.04 0.58 3.92; C5 -1.37 -0.53 2.62; N6 -2.16 0.36 1.82; C7 -2.90 1.44 2.54; H8 -3.34 2.05 1.72; C9 -4.05 0.88 3.37; H10 -4.76 0.33 2.73; H11 -4.59 1.71 3.86; H12 -3.69 0.20 4.15; C13 -2.02 2.39 3.36; H14 -1.14 2.73 2.79; H15 -2.61 3.27 3.64; H16 -1.68 1.92 4.30; N17 -1.87 -1.66 2.97; C18 -1.22 -2.56 3.96; H19 -2.01 -3.27 4.22; C20 -0.07 -3.39 3.36; H21 0.80 -2.78 3.07; H22 0.26 -4.12 4.11; H23 -0.41 -3.94 2.48; C24 -0.83 -1.87 5.28; H25 -0.70 -2.65 6.05; H26 -1.64 -1.20 5.61; H27 0.10 -1.31 5.22; Si28 -3.55 -3.28 1.70; Cl29 -3.17 -5.12 2.68; Cl30 -5.00 -2.50 3.02; Si(s) -1.97 0.52 0.09; Ni(s) -4.22 -3.24 -0.59; Si(s) -1.86 -3.20 0.05"}}, "notes": ["Whatever has over nine atoms other than H is in a wider cell than the rest. Each energy is taken against its own cell's clean slab."], "run_times": ["a search for a fragment's poses with the learned potential PET-MAD (174 atoms): 2,975 s on 16 vCPUs (Intel Xeon).", "a search for a step's saddles with the learned potential PET-MAD (174 atoms): 3,802 s on 16 vCPUs (Intel Xeon).", "rev-vdW-DF2 search for a saddle and its ends in our DFT code, with the learned potential PET-MAD choosing the steps (174 atoms): 1,475 s on 16 vCPUs (AMD EPYC).", "rev-vdW-DF2 relaxation of a slab in our DFT code (144 atoms): 56 s on 16 vCPUs (AMD EPYC).", "rev-vdW-DF2 single point on a slab in our DFT code, with a search for lower electronic states, 3 runs (144 to 174 atoms): 43 to 1,459 s each on 16 vCPUs (AMD EPYC, Intel Xeon).", "r²SCAN+rVV10 single point on a slab in our DFT code, with a search for lower electronic states, 2 runs (144 to 174 atoms): 229 to 233 s each on 16 vCPUs (AMD EPYC).", "optB88-vdW single point on a slab in our DFT code, with a search for lower electronic states, 2 runs (144 to 174 atoms): 49 to 77 s each on 16 vCPUs (AMD EPYC).", "RPBE single point on a slab in our DFT code, with a search for lower electronic states, 2 runs (144 to 174 atoms): 35 to 45 s each on 16 vCPUs (AMD EPYC).", "searches for saddles and their ends with a learned potential, and not DFT (174 atoms): 35 s on one shared H100.", "rev-vdW-DF2 force constants of an adsorbate by finite differences in our DFT code, 5 runs (174 atoms): 1,184 to 4,463 s each on 16 vCPUs (AMD EPYC, Intel Xeon)."]}